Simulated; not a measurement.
{"formula": "Fe4Rh", "space_group": "I4/mmm", "property": "relaxed structure and formation energy", "method": {"name": "r²SCAN", "program": "dft", "known_error": "On magnetic metals in our tests, it missed measured formation enthalpies by 0.08 eV per atom and volumes by 2% on average. Its competing phases and elements may have used any of our builds. Put on one zero, their energies agreed within 0.13 meV per atom in nine of ten, but about one magnetic run in fifty ended in another state."}, "notes": ["A learned potential took the relaxation's first steps, and DFT finished it. No distortion of lower symmetry was looked for, except any that an order of spins or orbitals brings, so the crystal may be unstable against one.", "The hull is built from a list of measured and predicted phases of these elements, in the same method. Most of those were relaxed by a learned potential and then loosely by DFT, which in a few left the potential's cell as it was.", "In our tests the cohesive energies of 22 transition metals missed by 0.4 eV per atom on average, and a compound carries its elements' errors in proportion.", "The states at the Fermi level are averaged over about 0.1 eV.", "A label such as Fe1 counts that element's sites, in the structure's order.", "The formation energy is relative to ferromagnetic bcc Fe and fcc Rh.", "r²SCAN puts the magnetic metals Cr, Fe and Co too low in energy beside many of their compounds, so one that has been made can seem unstable, most of all where that element is among its competing phases. In our tests, the formation energies of CoSb, Co₂P, Zr₂Co, HfCo₂, FeGe, FeSi and Cr₃Si lay about 0.1 to 0.2 eV per atom above measured ones, but those of Pt's alloys with Cr or Fe (CrPt₃, FePt, FePt₃ and Fe₃Pt) lay about as far below.", "The calculation leaves out spin–orbit coupling, which is strong on Rh, and can change or remove the moments, and with them the order and any gap.", "r²SCAN can give a metal moments that are too large, or that the real one lacks, and can choose the wrong order."], "structure": {"cell": {"a": 2.909, "c": 14.676}, "sites": [["Fe", "4e", 0, 0, 0.2022], ["Fe", "4e", 0, 0, 0.3953], ["Rh", "2a", 0, 0, 0]], "relaxed_in": "r²SCAN", "before_relaxation": {"source": "a calculated one from the Alexandria database", "space_group": "I4/mmm", "cell": {"a": 2.911, "c": 14.715}, "sites": [["Fe", "4e", 0, 0, 0.2025], ["Fe", "4e", 0, 0, 0.3934], ["Rh", "2a", 0, 0, 0]]}}, "values": {"formation_energy_eV_per_atom": -0.135, "energy_above_hull_meV_per_atom": 0, "cohesive_energy_eV_per_atom": 4.95, "band_gap_eV": 0.0, "states_at_fermi_level_per_eV_per_atom": 0.39, "unenhanced_sommerfeld_coefficient_mJ_per_K2_per_mol_of_atoms": 0.92, "density_g_per_cm3": 8.72, "volume_Å3_per_atom": 12.42, "magnetic_order": "ferromagnetic", "kind_of_order_is_decided_in_this_method": true, "net_moment_μB_per_formula_unit": 12.26, "dimensions_of_bonding": 3, "is_polar": false, "nearest_neighbours_Å": {"Fe–Fe": 2.49, "Fe–Rh": 2.57}, "neighbours": {"Fe1": "13 Fe (8 at 2.49 to 2.51 and 5 at 2.83 to 2.91 Å) and 1 Rh at 2.97 Å", "Fe2": "9 Fe (4 at 2.51, 1 at 2.83 and 4 at 2.91 Å) and 4 Rh at 2.57 Å", "Rh": "10 Fe (8 at 2.57 and 2 at 2.97 Å) and 4 Rh at 2.91 Å"}, "lowest_mixture_of_other_formulas": [{"formula": "Fe3Rh", "space_group": "P4/mmm", "share_of_atoms": 0.8, "formation_energy_eV_per_atom": -0.165, "structure_is_from": "Alexandria"}, {"formula": "Fe", "share_of_atoms": 0.2}], "energy_above_that_mixture_meV_per_atom": -3}, "measured": ["Measured on Fe0.8Rh0.2 (alloy): saturation moment per atom 2.42 μB."], "notes_on_the_results": {"notes": ["Another structure of this formula, one from Alexandria in space group I4/m, lies 10 meV per atom above the crystal."]}, "run_times": {"relaxation_and_ground_state": ["The learned potential PET-OMat, first guess at the structure, which DFT may not use (5 atoms): 13 s on 4 vCPUs (AMD EPYC).", "r²SCAN single point, 17 runs: from 5 s (5 atoms, 144 k-points, spin-polarised) to 30 s (10 atoms, 400 k-points, spin-polarised, light settings) on 4 vCPUs (AMD EPYC), summing to 3.6 min.", "r²SCAN single point, 6 runs (spin-polarised): from 10 s (10 atoms, 400 k-points, light settings) to 18 s (20 atoms, 288 k-points, light settings) on 16 vCPUs (AMD EPYC), summing to 79 s.", "r²SCAN relaxation (5 atoms, 675 k-points, spin-polarised, 7 steps): 17 s on 4 vCPUs (AMD EPYC).", "r²SCAN relaxation, 3 runs (10 atoms, spin-polarised): from 13 s (360 k-points, 2 steps) to 36 s (360 k-points, 14 steps) on 16 vCPUs (AMD EPYC), summing to 64 s.", "r²SCAN single point (10 atoms, 392 k-points, spin-polarised, light settings): 63 s on 4 vCPUs (AMD EPYC).", "r²SCAN single point with band energies (5 atoms, 1,600 k-points, bands at 312 k-points, spin-polarised): 15 s on 16 vCPUs (AMD EPYC).", "Together these used 63 vCPU-minutes."]}}